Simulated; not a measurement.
{"formula": "Ta4Fe4Si7", "space_group": "I4/mmm", "property": "phonon-limited electrical resistivity", "method": {"name": "An attempt at harmonic phonons and their coupling to the electrons by linear response in r²SCAN, without spin–orbit coupling, and then at the Boltzmann equation, whose result our own script scales to the converged plasma energy", "program": "dft", "known_error": "In our tests it gave 0.35 to 1.6 times the measured resistivities of 37 compounds, and typically 0.85 times."}, "notes": ["Spin fluctuations are left out, and if they are strong here they would add to the resistivity. Spin–orbit coupling is left out, which may matter with Ta.", "The remaining notes are on the crystal's structure and ground state.", "r²SCAN can give a metal moments that are too large, or that the real one lacks, and can choose the wrong order."], "caution": "Some of these results are doubtful; see the notes after them.", "values": {"resistivity_300K_microohm_cm": null}, "structure": {"cell": {"a": 12.691, "c": 4.867}, "sites": [["Ta", "8h", 0.3665, 0.3665, 0], ["Ta", "8i", 0.1889, 0, 0], ["Fe", "16k", 0.1494, 0.6494, 0.25], ["Si", "4e", 0, 0, 0.2502], ["Si", "8h", 0.2074, 0.2074, 0], ["Si", "8i", 0.4067, 0, 0], ["Si", "8j", 0.2059, 0.5, 0]], "relaxed_in": "r²SCAN", "starting_structure": "a calculated one from the Materials Project"}, "ground_state": {"method": "r²SCAN", "program": "dft", "energy_above_hull_meV_per_atom": 0, "magnetic_order": "antiferromagnetic"}, "notes_on_the_results": {"notes": ["No value is given. The ground state has moments, which a run in PBEsol didn't keep, and this calculation is of the crystal without them.", "The run's numbers follow all the same. They may be far off.", "The DFT code relaxed the crystal again in r²SCAN, where its volume is 1.9% smaller and its cell's proportions change by 4%. Linear response gave its harmonic phonons and their coupling to the electrons, on a mesh that stands for a supercell 12 Å wide. The electrons' smearing of 0.4 eV, with which the phonons were calculated, can hide a weak charge-density wave. For the sums over the Fermi surface, the phonons and their coupling were interpolated onto a much denser mesh.", "By the Boltzmann equation, phonons give a perfect crystal 65.4 μΩ cm at 300 K, as the inverse of its mean conductivity. It is 73.7 in the plane of a and b, and 53.3 along c.", "Carriers, in r²SCAN: a plasma energy of 2.65 eV, 0.55 states per eV per atom at the Fermi level, and a root mean square speed of 0.25 × 10⁶ m/s. The plasma energy is a root mean square over directions. It is 2.51 in the plane of a and b, and 2.91 along c.", "Scattering: λ = 0.39, and λ_tr = 0.39 with each collision counted by how much it turns the current. Half of λ_tr comes from phonons under 18.2 meV. The lifetime, by Drude's formula, is 10.7 fs.", "In μΩ cm, the resistivity is 1207 λ_tr over the square of the plasma energy in eV, times 0.92 for how fully 300 K excites the phonons, and times 1.05 for the rest: the current favours the states that scatter least, and the bands change within kT of the Fermi level. With only the temperature and the phonons' excitation changed, as in Ziman's formula, it rises by 0.385% per K at 300 K, and falls to 8.42 μΩ cm at 77 K, where that formula errs high. Half of the resistivity at 77 K comes from phonons under 15.4 meV.", "The mean free path, weighted by the current, is 3.23 nm. A square wire 8 nm wide along c, the best of three directions at right angles, would have 69.2 μΩ cm, if its walls scatter every electron diffusely. Wires in other directions may differ: in our two tests on cubic metals, they gave up to 7% more in NiAl, and about twice as much in ReO₃.", "By Drude's formula, the resistivity is scaled from the plasma energy on the Fermi surface's mesh to the converged one. The mean free path isn't scaled, and its change with the mesh isn't given. With an eighth of the points on the mesh for the Fermi surface, the resistivity comes out within 1%, and the wire's differs by 1%. The full mesh's density of states is within 3% of the converged one. The phonons' own mesh wasn't refined. The phonons were calculated directly at none of the wavevectors that would double the primitive cell, so an instability there could be missed."]}, "run_times": {"this_property": ["r²SCAN single point, 2 runs (30 atoms): 9 s (24 k-points) and 69 s (320 k-points) on 4 vCPUs.", "r²SCAN relaxation (30 atoms, 160 k-points, 5 steps): 50 s on 4 vCPUs (Intel Xeon 6975P-C).", "r²SCAN DFPT electron–phonon coupling with its ground state, Boltzmann resistivity and Eliashberg equations (30 atoms, 81 k-points, 3-point q-mesh, 1,536-point fine k- and q-mesh): 2.7 h on 60 vCPUs (Intel Xeon).", "Together these used 159 vCPU-hours."]}}